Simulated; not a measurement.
{"formula": "Na3PS4", "space_group": "P-42_1c", "property": "the electronic and static permittivities, Born charges and optical vibrations at Γ", "method": {"name": "the dielectric response, starting from the crystal as relaxed in LDA", "program": "our DFT code", "run_in": "LDA", "as_run": ["Our DFT code calculated the response to a field and the vibrations at Γ by perturbation theory in LDA, for the relaxed crystal. The k-mesh may be coarse for the vibrations. It wasn't refined further, since a small error in their forces would change the static permittivity by under 4%."], "by_quantity": ["birefringence: LDA, of the electrons alone, at long wavelengths; in size", "refractive index: LDA, of the electrons alone, at long wavelengths"], "in_general": "Perturbation theory gives the electronic permittivity and, except in most magnets, the Born charges. Where it can't take the ground state's functional, another stands in. Harmonic vibrations give the ions' part. Against measurements, r²SCAN's electronic permittivity was typically 5% off (HSE06's 2%), at worst 31% high or 66% low, and the top frequency 3%. Across 120 crystals, r²SCAN's static permittivity was typically 4% off below 20, and 21% above. Our DFT code gives the electrons' response and force constants. A repeat uses VASP. Our own scripts take slopes where runs give only forces or Berry phases, impose symmetry and sum rules, find the modes, and apply Gonze and Lee's formulas."}, "notes": ["Our DFT code calculated the response to a field and the vibrations at Γ by perturbation theory in LDA, for the relaxed crystal. The k-mesh may be coarse for the vibrations. It wasn't refined further, since a small error in their forces would change the static permittivity by under 4%."], "values": {"electronic_permittivity": 4.56, "static_permittivity": 9.7, "refractive_index": 2.136, "birefringence": 0.011, "lowest_optical_vibration_at_Γ_in_cm⁻¹": 30, "highest_vibration_at_Γ_without_the_longitudinal_shift_in_cm⁻¹": 556, "highest_vibration_at_Γ_with_the_longitudinal_shift_in_cm⁻¹": 556}, "structure": {"cell": {"a": 6.761, "c": 6.891}, "sites": [["Na", "2a", 0, 0, 0], ["Na", "4d", 0, 0.5, 0.0704], ["P", "2b", 0, 0, 0.5], ["S", "8e", 0.1569, 0.1932, 0.3295]], "relaxed_in": "LDA", "starting_structure": "a measured one from the Crystallography Open Database"}, "notes_on_the_results": {"notes": ["Electronic permittivity ε∞, with the ions held: 4.58 in the plane of a and b and 4.53 along c, with a mean of 4.56. Well below the gap and above the vibrations, the mean gives a refractive index of 2.136, and the birefringence is 0.011, with the lower index for a field along c.", "Born charges in e, as means over directions: Na1 +1.22 (principal values +1.12, +1.12 and +1.43), Na2 +1.16 (principal values +1.05, +1.07 and +1.37), P +2.80, S −1.59 (principal values −2.22, −1.29 and −1.25).", "Static permittivity, with the ions free and the cell held: 9.96 in the plane of a and b and 9.12 along c, with a mean of 9.68. Of the 5.12 that the ions add to the mean, 1.09 comes from the vibration at 101 cm⁻¹ (kinetic energy 46% Na and 45% S), 1.06 from that at 84 cm⁻¹ (58% Na and 34% S) and 0.82 from that at 102 cm⁻¹ (83% Na and 13% S). The polar vibrations' mean frequency, weighted by what each adds and taken over inverse squares, is 116 cm⁻¹. That leaves out those under 84 cm⁻¹, which together add only 0.08.", "Optical vibrations at Γ, without the longitudinal shift, run from 30 to 556 cm⁻¹, and number 45. The lowest one's kinetic energy is 66% Na and 33% S, and the highest one's 65% P and 34% S. With the field that a long polar wave brings, the highest frequency in any direction is 556 cm⁻¹."]}, "run_times": {"this_calculation": ["Our DFT code, LDA DFPT Γ-point phonons, permittivity and Born charges with their ground state (16 atoms, 48 k-points, further k-points of its own for the field's response): 76 s on 16 vCPUs (Intel Xeon)."]}}